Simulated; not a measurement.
{"title": "F₂ breaking the last Ge–Si back bond of (*Si)GeF₃, on Si(100)-(2×1), with one F on each dimer atom (after 2 F₂)", "sort": "cleavage of the last back bond", "process": "chemical etching, by neutral molecules or atoms in a vacuum, with no ions, light or solvent", "equation": "(*Si)GeF₃ + F₂(g) → *SiF + GeF₄(g)", "notation": "A star marks an atom that is bound to the rest of the solid, a dot a dangling bond, and (g) one molecule or atom in the gas.", "surface": "Si(100)-(2×1), with one F on each dimer atom. Ge took the place of the reacting Si atom. The surface had already been through (*Si)₂(*SiF)GeF + F₂(g) → (*Si)₂GeF₂ + *SiF₂. Then came (*Si)₂GeF₂ + F₂(g) → (*Si)GeF₃ + *SiF. Each earlier step gave the lowest such product that a search found, whatever its barrier. A freer search of one of those steps ended with another bond broken, and the search for this step didn't start from that form, whatever its energy.", "molecules": ["F₂, fluorine"], "series": [{"series": "A molecule breaks one of a surface atom's bonds (the proton's relay: none; the surface: Si(100)-(2×1), with one F on each dimer atom; the site: 1; the bond: to *Si (a back bond); the atom's end groups: F₃; the atom's bonds to the solid: 1; the earlier steps: 2 × F₂; the reacting element: Ge)", "what_changes": "the etchant", "here": "F₂"}, {"series": "A molecule breaks one of a surface atom's bonds (the etchant: F₂; the proton's relay: none; the surface: Si(100)-(2×1), with one F on each dimer atom; the site: 1; the bond: to *Si (a back bond); the atom's end groups: F₃; the atom's bonds to the solid: 1; the earlier steps: 2 × F₂)", "what_changes": "the reacting element", "here": "Ge"}, {"series": "A molecule breaks one of a surface atom's bonds (the etchant: F₂; the proton's relay: none; the surface: Si(100)-(2×1), with one F on each dimer atom; the site: 1; the atom's end groups at first: F; the reacting element: Ge; the kind of bond: one to the solid; the earlier steps' gas: F₂)", "what_changes": "the number of earlier steps on that atom, and where an atom has unlike bonds the one that breaks", "here": "2, (*Si)GeF₃, bond to *Si (a back bond)"}, {"series": "A molecule breaks one of a surface atom's bonds (the etchant: X₂; the proton's relay: none; the surface: Si(100)-(2×1), with one X on each dimer atom; the site: 1; the bond: to *Si (a back bond); the atom's end groups: X₃; the atom's bonds to the solid: 1; the earlier steps: 2 × X₂; the reacting element: Ge)", "what_changes": "the halogen X", "here": "F"}], "method": {"slab": "The slab was cut from the bulk crystal, with 7 atomic layers and an H-capped back. The lowest 2 layers and their H are held. For this record DFT relaxed all but the 32 held atoms of the slab's 84 (GeSi₅₅H₁₆F₁₂), in a periodic cell of 10.87 by 10.87 Å at 90° (1.18 nm²) that is 27.5 Å high.", "dft": "Plane-wave PAW DFT, with a cutoff of 570 eV (around which the plane waves fade out), a 2×2 mesh of k-points shifted from Γ by 0.5 and 0.5 of a step, Gaussian smearing of 0.01 eV and a dipole correction. Each gas is one molecule in a box, at the same cutoff. Structures were converged on r²SCAN+rVV10's own forces, to 0.03 eV/Å unless a doubt says otherwise, by our optimiser, in which a learned potential only chooses the next point. Each energy is then a single point with a search for lower electronic states, magnetic ones included. The values in HSE06-D3(BJ), rev-vdW-DF2, RPBE and ωB97M-V are such single points on r²SCAN+rVV10's structures, and not those methods' own minima or saddles. RPBE has no dispersion term, so can put a state that dispersion binds, as it does a large adsorbed molecule, far too high.", "search": "Paths were searched with the potential PET-MAD (PET-MAD-S 1.6, learned from r²SCAN without spin), with D3(BJ) added. From 1 choice of reacting atoms it relaxed 112 poses with the bonds half made, tried to climb from 18 of them to saddles, and drove the bonds from 26 other starts, and found 7 paths, repeats included. 2 of the lowest paths were then tried in DFT. A path, or another reaction altogether, may exist. Beside those counts, a second search from 35 new starts, with another learned potential, offered DFT no further path. Paths that begin after some other reaction were refused. That was so for 11 of the first search's tries, so another reaction may come first. The lowest product was also sought by a second search, from new starts. In a further try DFT led the etchant to the bond along 1 open line, which PET-MAD had helped to choose. On a line, one of the etchant's atoms was held near points 0.2 Å apart while the rest relaxed roughly, and was then let go. Saddles were sought freely from the humps of any line that ended as asked. Of 1 start, none gave the step's new bonds with no other change, and 1 took the etchant to another atom or bond. The adsorbed complex was relaxed from a minimum that this try or an earlier search had met.", "zero_point_terms": "They are harmonic, from the vibrations of 12 atoms at and around the reacting bonds, with all the others held.", "warnings": "The optimiser's points go through the program's interface for dynamics, which can warn of a trajectory's energy whenever the search jumps to an unrelated structure. A real change of electronic state at a given structure shows against its single point, and is then listed as a doubt."}, "known_errors": ["Where 17 saddles from the same search were set against experiments, mostly for small molecules on silicon and metals, r²SCAN+rVV10's energy from the gas was off by 0.38 eV on average (70% of their mean size), and too low in 16. Against seven measured activation energies of eliminations from silanes, halodisilanes and germanes in the gas, r²SCAN+rVV10 with zero-point terms was off by 0.18 eV on average (8%), and missed our mark on the changes between like reactions (0.28 eV off, or about 100% of their mean size). On those molecules ωB97M-V (7%) and CCSD(T) (5%) met our marks. The highest step of one atom's removal didn't predict the measured activation energies of eight whole etches of Si and SiO₂, and missed our mark. Three of those, all by halogens or their atoms, had a stage for which no path to a stable product was found, and the other five were off by 0.8 eV on average (about 80%).", "In a random 44 steps with a whole barrier, a harder search from another seed moved that by a mean 0.04 eV (3%), and lowered no highest saddle by over 0.05 eV, but in two it found only a barrier 0.3 or 0.5 eV (5 or 48%) higher. Of eight with a partial or stray path, it lowered one by 1.05 eV (75% of those barriers' mean). Of 11 with no barrier, it gave a saddle in one. ", "Energies are electronic ones, extrapolated to no smearing, with no zero-point, thermal or entropy terms and no spin–orbit coupling. They hold for this slab and coverage, and the slab's size wasn't varied for this case.", "A surface that earlier steps prepared may not be in its lowest form. ", "The earlier steps leave the group in a pit, where its neighbours' new atoms can press on it, and its leaving relieves that strain. "], "doubts": ["In this step both of the molecule's halves form new bonds. A step in which one atom is taken and the rest escapes as a radical wasn't searched, and may be easier."], "reacting_bonds": {"mechanism_searched": "The reacting Ge atom gains F, and the Si atom from which it parts gains F.", "where_the_product's_search_began": "directly", "bonds_to_form": ["Ge49–F85", "Si41–F86"], "bonds_to_break": ["F85–F86", "Ge49–Si41"]}, "outcome": "No path for this step was found, so the barrier is unknown. The search ended thus: “The etchant had already reacted where the path began.” The product is the lowest that a separate search with the potential found, relaxed by DFT.", "values": [{"quantity": "barrier", "definition": "No path was found.", "eV": null}, {"quantity": "adsorption energy", "definition": "The energy of the adsorbed complex less that of the reactants apart. It's negative where the gas binds, before it reacts. Only places near the reacting sites were searched.", "eV": {"r²SCAN+rVV10": -0.17, "HSE06-D3(BJ)": -0.05, "rev-vdW-DF2": -0.1, "RPBE": 0.14, "ωB97M-V": -0.12}, "agreement": "The slab's 4 methods with dispersion agree on the sign, and span 0.12 eV, or 71% of r²SCAN+rVV10's value. RPBE, without dispersion, has the opposite sign to r²SCAN+rVV10.", "zero_point_term_to_add_eV": {"r²SCAN+rVV10": 0.02}}, {"quantity": "reaction energy", "definition": "The energy of the products apart less that of the reactants apart. It's negative where the step releases energy.", "eV": {"r²SCAN+rVV10": -6.17, "HSE06-D3(BJ)": -6.13, "rev-vdW-DF2": -5.92, "RPBE": -6.51, "ωB97M-V": -6.2}, "agreement": "The slab's 4 methods with dispersion agree on the sign, and span 0.28 eV, or 5% of r²SCAN+rVV10's value. RPBE, without dispersion, has the same sign as r²SCAN+rVV10.", "zero_point_term_to_add_eV": {"r²SCAN+rVV10": 0.05}}], "states": {"about": "All of these are r²SCAN+rVV10's, unless a key names another method. An atom's number is its place in the cell, and a bonded neighbour is any atom within about 1.3 times the sum of the covalent radii, which at a saddle can be a mere contact. Energies count from the surface before the step, with any arriving gas far away. Bader's charges are left out where their basins were doubtful, and on a slab with covalent bonds between like atoms, where their signs can mislead. Löwdin's are on another scale, and are too positive by the electrons that their orbitals miss, as their mean shows. A slab's gap and edges are those of the whole thin slab at its k-points, surface states and underside included, so they aren't the material's own. Those points omit Γ, so they can overstate even the slab's gap, and serve only to compare states. Where a molecule has no bound empty level, its LUMO is a state of its box. The dipole is the whole cell's, and is positive where its positive end is on top.", "in_order": [{"state": "the surface before the step", "is": "a minimum", "lengths_Å": {"Ge49–Si41": 2.38}, "bonded_neighbours_Å": {"Si41": "Si50 2.35, Si34 2.36, Si37 2.36, Ge49 2.38", "Ge49": "F81 1.70, F73 1.74, F83 1.75, Si41 2.38"}, "loewdin_charges_e": {"Si41": -0.04, "Ge49": 1.48, "mean of all atoms": 0.04}, "gap_eV": {"r²SCAN+rVV10": 1.61, "HSE06-D3(BJ)": 2.08}, "band_edges_from_the_vacuum_eV": {"r²SCAN+rVV10": {"highest_filled": -7.07, "lowest_empty": -5.46}, "HSE06-D3(BJ)": {"highest_filled": -7.46, "lowest_empty": -5.39}}, "dipole_e_Å": -1.22}, {"state": "the arriving gas", "is": "a molecule of F₂", "lengths_Å": {"F85–F86": 1.4}, "bonded_neighbours_Å": {"F85": "F86 1.40", "F86": "F85 1.40"}, "loewdin_charges_e": {"F85": 0.02, "F86": 0.02, "mean of all atoms": 0.02}, "homo_lumo_gap_eV": {"r²SCAN+rVV10": 4.73, "HSE06-D3(BJ)": 7.19}}, {"state": "the adsorbed complex", "is": "a minimum off the path, the lowest that was found with the gas whole, which may lie at another site", "energy_eV": -0.17, "lengths_Å": {"F85–F86": 1.4, "F85–F74": 2.53, "F86–F76": 2.79}, "bonded_neighbours_Å": {"F74": "Si50 1.60", "F76": "Si52 1.60", "F85": "F86 1.40", "F86": "F85 1.40"}, "loewdin_charges_e": {"F74": -0.45, "F76": -0.47, "F85": 0.02, "F86": 0.02, "mean of all atoms": 0.04}, "gap_eV": {"r²SCAN+rVV10": 1.47, "HSE06-D3(BJ)": 2.07}, "dipole_e_Å": -1.2}, {"state": "the surface after the step", "is": "a minimum", "lengths_Å": {"Si41–F86": 1.61}, "bonded_neighbours_Å": {"Si41": "F86 1.61, Si37 2.33, Si50 2.33, Si34 2.37", "F86": "Si41 1.61"}, "loewdin_charges_e": {"Si41": 0.64, "F86": -0.46, "mean of all atoms": 0.05}, "gap_eV": {"r²SCAN+rVV10": 1.55, "HSE06-D3(BJ)": 2.02}, "band_edges_from_the_vacuum_eV": {"r²SCAN+rVV10": {"highest_filled": -6.81, "lowest_empty": -5.26}, "HSE06-D3(BJ)": {"highest_filled": -7.2, "lowest_empty": -5.17}}, "dipole_e_Å": -1.04}, {"state": "the leaving gas", "is": "a molecule of GeF₄", "lengths_Å": {"Ge49–F85": 1.69}, "bonded_neighbours_Å": {"Ge49": "F83 1.69, F73 1.69, F81 1.69, F85 1.69", "F85": "Ge49 1.69"}, "loewdin_charges_e": {"Ge49": 2.04, "F85": -0.45, "mean of all atoms": 0.05}, "homo_lumo_gap_eV": {"r²SCAN+rVV10": 8.29, "HSE06-D3(BJ)": 9.84}}]}, "structures": {"about": "Positions in Å of the reacting groups and the atoms that hold them, with the vacuum along +z. The minima and saddles are r²SCAN+rVV10's. The slab is periodic in its plane, so two bonded atoms may be printed a cell apart.", "the surface before the step": "Si34 2.73 8.24 12.43; Si37 5.35 5.37 12.35; Si41 4.23 6.94 13.71; Ge49 2.86 6.67 15.63; Si50 6.07 7.75 14.93; F73 2.71 8.33 16.14; F81 3.22 5.80 17.05; F83 1.15 6.35 15.35", "the surface after the step": "Si34 2.72 8.12 12.46; Si37 5.49 5.43 12.22; Si41 4.26 6.79 13.67; Si50 5.99 7.69 14.94; F86 3.58 5.70 14.63"}, "run_times": ["r²SCAN+rVV10 relaxation, with the learned potential PET-MAD choosing the steps, 18 runs (80 to 86 atoms): 28 to 119 s each on 16 vCPUs (AMD EPYC, Intel Xeon).", "r²SCAN+rVV10 single point, with a search for lower electronic states, 21 runs (80 to 86 atoms): 47 to 362 s each on 16 vCPUs (AMD EPYC, Intel Xeon).", "search for the lowest product with the learned potential PET-MAD and D3(BJ), 4 runs (82 to 86 atoms): 103 to 406 s each on 16 vCPUs (AMD EPYC, Intel Xeon).", "r²SCAN+rVV10 relaxation of a molecule in the DFT code, with the learned potential PET-MAD choosing the steps, 3 runs (2 to 5 atoms): 16 to 33 s each on 8 vCPUs (AMD EPYC).", "r²SCAN+rVV10 single point of a molecule in the DFT code, with a search for lower electronic states, 3 runs (2 to 5 atoms): 15 to 26 s each on 8 vCPUs (AMD EPYC).", "relaxations with the learned potential PET-MAD and D3(BJ) (84 atoms): 204 s on 8 vCPUs (AMD EPYC).", "search for the step's paths with the learned potential PET-MAD and D3(BJ), 2 runs (86 atoms): 1,567 to 8,351 s each on 16 vCPUs (AMD EPYC).", "starts for a second search with the learned potential PET-MAD and D3(BJ), 2 runs (86 atoms): 179 to 536 s each on 8 vCPUs (AMD EPYC, Intel Xeon).", "searches for saddles and their ends with a learned potential, and not DFT, 2 runs (86 atoms): 80 to 84 s each on one shared H100.", "r²SCAN+rVV10 search for saddles and their ends in the DFT code, with the learned potential PET-MAD choosing the steps, 2 runs (86 atoms): 1,363 to 6,966 s each on 16 vCPUs (AMD EPYC).", "first guesses at the step's saddles with the learned potential PET-MAD and D3(BJ) (86 atoms): 213 s on 16 vCPUs (Intel Xeon).", "relaxations with a learned potential, and not DFT (81 atoms): 19 s on one shared H100.", "checks of the proposed structures with the learned potential PET-MAD and D3(BJ) (86 atoms): 29 s on 8 vCPUs (AMD EPYC).", "rev-vdW-DF2 single point of a molecule in the DFT code, with a search for lower electronic states, 2 runs (2 to 5 atoms): 8 to 19 s each on 8 vCPUs (AMD EPYC, Intel Xeon).", "RPBE single point of a molecule in the DFT code, with a search for lower electronic states, 2 runs (2 to 5 atoms): 5 to 11 s each on 8 vCPUs (AMD EPYC).", "HSE06-D3(BJ) single point of a molecule in the DFT code, with a search for lower electronic states, 2 runs (2 to 5 atoms): 14 to 15 s each on 8 vCPUs (AMD EPYC).", "ωB97M-V single point of a molecule in the DFT code, with a search for lower electronic states, 2 runs (2 to 5 atoms): 33 to 44 s each on 8 vCPUs (AMD EPYC).", "rev-vdW-DF2 single point, with a search for lower electronic states, 4 runs (81 to 86 atoms): 43 to 68 s each on 16 vCPUs (AMD EPYC, Intel Xeon).", "RPBE single point, with a search for lower electronic states, 4 runs (81 to 86 atoms): 44 to 78 s each on 16 vCPUs (AMD EPYC, Intel Xeon).", "HSE06-D3(BJ) single point, with a search for lower electronic states, 3 runs (81 to 86 atoms): 14 to 16 s each on one H200.", "ωB97M-V single point, with a search for lower electronic states, 3 runs (81 to 86 atoms): 36 to 39 s each on one H200.", "r²SCAN+rVV10 force constants by finite differences in the DFT code, 8 runs (81 to 86 atoms): 674 to 1,291 s each on 16 vCPUs (AMD EPYC 9755, Intel Xeon 6975P-C).", "r²SCAN+rVV10 force constants by finite differences in the DFT code, 2 runs (2 to 5 atoms): 20 to 125 s each on 8 vCPUs (AMD EPYC, Intel Xeon).", "rev-vdW-DF2 single points on 3 structures in the DFT code, with a search for lower electronic states (86 atoms): 200 s on 16 vCPUs (AMD EPYC).", "RPBE single points on 3 structures in the DFT code, with a search for lower electronic states (86 atoms): 286 s on 16 vCPUs (Intel Xeon).", "HSE06-D3(BJ) single points on 3 structures in the DFT code, with a search for lower electronic states (86 atoms): 2,059 s on 16 vCPUs (AMD EPYC).", "search for open lines to the bond with the learned potential PET-MAD and D3(BJ) (86 atoms): 592 s on 16 vCPUs (Intel Xeon).", "r²SCAN+rVV10 search for a direct attack in the DFT code, with the learned potential PET-MAD choosing the steps (86 atoms): 490 s on 16 vCPUs (AMD EPYC).", "HSE06-D3(BJ) single point, with a search for lower electronic states (86 atoms): 17 s on one H100.", "ωB97M-V single point, with a search for lower electronic states (86 atoms): 42 s on one H100."]}